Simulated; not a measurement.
{"formula": "Y6Sb3AsS2", "space_group": "C2/m", "property": "plasma frequency and Fermi velocity", "method": {"name": "r²SCAN+rVV10", "program": "The DFT code and BoltzTraP2 26.3.1", "known_error": "In our tests on 28 metals, its plasma frequencies missed the measured ones by 13% in the median and were mostly too high, most of all in the magnets Fe and FeSn, at 1.7 and 2.6 times the measured."}, "notes": ["BoltzTraP2 interpolated the bands from 1550 irreducible k-points. The sums over the Fermi surface are at 300 K, without spin–orbit coupling. The plasma frequency is Drude's, unscreened. All electrons are taken to have one mean free path λ, which isn't calculated. Correlations that make electrons heavier are left out."], "values": {"plasma_frequency_eV": 3.84, "rms_fermi_velocity_1e5_m_per_s": 7.1, "resistivity_times_mean_free_path_1e-16_ohm_m2": 23.9, "lowest_plasma_frequency_eV": 3.68, "highest_plasma_frequency_eV": 3.92, "resistivity_times_mean_free_path_along_best_axis_1e-16_ohm_m2": 22.9, "resistivity_times_mean_free_path_along_worst_axis_1e-16_ohm_m2": 26.1}, "structure": {"cell": {"a": 7.219, "b": 12.503, "c": 7.247, "beta": 109.39}, "sites": [["Y", "4i", 0.2436, 0, 0.731], ["Y", "8j", 0.244, 0.3333, 0.7321], ["Sb", "2a", 0, 0, 0], ["Sb", "4g", 0, 0.3337, 0], ["As", "2d", 0, 0.5, 0.5], ["S", "4h", 0, 0.1664, 0.5]], "relaxed_in": "r²SCAN+rVV10", "starting_structure": "a calculated one from the Alexandria database"}, "ground_state": {"method": "r²SCAN+rVV10", "program": "dft", "energy_above_hull_meV_per_atom": 38, "magnetic_order": "none"}, "notes_on_the_results": {"notes": ["The plasma frequency is 3.68 eV at 11° from the normal to the ab plane and 3.92 across that direction, with a root mean square of 3.84. On their own k-mesh, these sums have 0.29 states per eV and atom at the Fermi level.", "The resistivity times λ is 22.9 × 10⁻¹⁶ Ω m² along b, 23.0 at 12° from a and 26.1 at 12° from the normal to the ab plane, with a harmonic mean of 23.9."]}, "run_times": {"this_property": ["r²SCAN+rVV10 single point with band energies, 7 runs (12 atoms, 160 k-points): from 18 s (bands at 205 k-points) to 74 s (bands at 1,550 k-points) on 16 vCPUs (AMD EPYC), summing to 3.8 min.", "BoltzTraP2, band interpolation and Boltzmann transport, 4 runs (12 atoms, 3 bands): from 4 s (77 irreducible k-points) to 11 s (1,550 irreducible k-points) on 4 vCPUs (AMD EPYC), summing to 23 s.", "Together these used 62 vCPU-minutes."]}}